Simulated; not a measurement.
{"formula": "Ag2NiScF7", "space_group": "Imm2", "property": "barrier to an ion's migration", "of": {"ion": "Ag", "charge": 1, "mechanism": "vacancy", "path": "the easiest that leads in all three directions"}, "method": {"name": "r²SCAN+U (U = 2.4 eV on Ni) in a supercell, on paths from nudged elastic bands in the learned potential PET-OMat", "program": "The DFT code, with UPET 0.3.1 and ASE 3.30 for the paths", "known_error": "For vacancies of singly charged cations in eleven crystals in our tests, plain r²SCAN missed measured barriers by 0.1 eV on average, and at worst by 0.3 eV; none of those tests was on a magnet."}, "notes": ["The barrier is the least energy, above the lowest form of one isolated vacancy, at which the hops that were found join into one network in three directions. The energy to make the vacancy, its binding to other defects, and zero-point motion are left out.", "The supercell has 88 atoms and repeats every 10.8 Å, with the crystal's lattice held. The vacancy is made by removing Ag⁺, against a uniform background charge, so no polaron goes with it.", "The potential's own figures and the size corrections come from structures that the learned potential PET-OMat relaxed and DFT didn't. The potential was trained on PBE, and has no notion of charge.", "Each energy has its own size correction, for the strain between the defect and its periodic copies, which the potential finds in a cell of 176 atoms.", "An element's sites are numbered in the order in which the structure lists them.", "The search follows a limited number of forms and hops, and can miss a lower path.", "Fixed settings of the search for hops, unless a run says otherwise: BFGS relaxes the defect's forms to 0.015 eV/Å or for 150 steps, whichever comes first. Each hop is first relaxed halfway along, in up to 5 of the roomiest ways past the atoms in between. Only hops that may bear on a barrier, and a few more, get a band, by one of those ways. Another way gets one only if its middle lies below that band's top, so a lower way can be missed. A band starts with 5 to 9 images between its ends, and has springs of 1 eV/Å² and the improved tangent. FIRE moves it to 0.3 eV/Å or for 25 steps, and then, with its top image climbing and looser limits for the others, to 0.04 eV/Å or for 80 steps. A band that passes a resting place is split there. A top image that hasn't settled is then moved on its own, by BFGS. A hop is given up if its ends relax to other places, if over 0.12 eV/Å is left on its top image, or if an atom jumps over 2.2 Å between images. In a larger cell BFGS relaxes each form and saddle to 0.01 eV/Å or for 110 steps, with a saddle kept from moving along its unstable mode, or along its band if none is found. It counts as lost there if its fastest atom's distance to one of its 4 nearest neighbours changes by over 0.3 Å. Any band still running 120 minutes into the search is stopped, and so is any relaxation at 180 minutes.", "Fixed settings of the denser bands in PET-OMat: up to 12 hops that still have no saddle, and may decide the easiest path or the barrier that was asked for, get such bands from two starts, and keep the lower. Those have 7 to 35 images between their ends, whatever number the run has set, and springs of 5 eV/Å². FIRE moves them whole for up to 250 steps, and only then do their top images climb, by BFGS. They are given up 220 minutes into the search, and in this potential the search's other two limits on time are 180 minutes longer than usual.", "Fixed settings of DFT's correction of a hop: it takes up to 10 quasi-Newton steps, which start from the potential's force constants and move no atom over 0.2 Å. They end once the next is predicted to change the energy by under 0.02 eV, or 0.06 after the last that is allowed, and that change is added. A saddle whose first forces reach 0.15 eV/Å (rms) is also tested by a step off it, if any step is left.", "The remaining notes are on the crystal's structure and ground state.", "In our tests on five chlorides and bromides, the gap in r²SCAN with a U was up to 1.5 eV too narrow. We have tested no fluoride, whose gap may be several eV too narrow.", "r²SCAN+U can choose the wrong magnetic order, or give one to a crystal that really has none."], "caution": "Some of these results are doubtful; see the notes after them.", "structure": {"cell": {"a": 7.432, "b": 10.525, "c": 7.778}, "sites": [["Ag", "4c", 0.2421, 0, 0], ["Ag", "4d", 0, 0.2658, 0.2105], ["Ni", "4c", 0.2481, 0, 0.4618], ["Sc", "4d", 0, 0.2481, 0.7148], ["F", "2a", 0, 0, 0.371], ["F", "2b", 0, 0.5, 0.0482], ["F", "4d", 0, 0.1545, 0.944], ["F", "4d", 0, 0.3487, 0.4907], ["F", "8e", 0.1978, 0.1325, 0.6392], ["F", "8e", 0.1999, 0.3666, 0.7848]], "relaxed_in": "r²SCAN+U (U = 2.4 eV on Ni)", "starting_structure": "a calculated one from the Materials Cloud three-dimensional crystals database, as copied in the data set Massive Atomic Diversity"}, "values": {"barrier_in_all_three_directions_eV": 0.46, "hops_calculated_in_DFT": [{"between": "Ag1 and Ag2", "length_Å": 3.85, "saddle_above_the_lowest_form_eV": 0.37}, {"between": "Ag1 and Ag2", "length_Å": 3.71, "saddle_above_the_lowest_form_eV": 0.46}], "neighbours_of_the_moving_ion": {"at_the_limiting_saddle": "3 F at 2.19 to 2.39 Å", "nearest_other_atom_there": "F at 2.72 Å", "nearest_F_there_had_they_not_moved": "1.78 to 2.18 Å", "nearest_F_when_it_is_on_its_lattice_site": "6 at 2.35 to 2.69 Å"}, "size_correction_in_the_barrier_eV": 0.1, "by_the_learned_potential_alone": {"barrier_in_all_three_directions_eV": 0.42, "energies_along_the_limiting_hop_without_size_correction_eV": [0.0, 0.11, 0.14, 0.24, 0.32, 0.28, 0.27, 0.27, 0.19], "limiting_hop_bows_by_Å": 0.7}}, "ground_state": {"method": "r²SCAN+U", "program": "dft", "energy_above_hull_meV_per_atom": 13, "magnetic_order": "antiferromagnetic"}, "notes_on_the_results": {"notes": ["In PET-OMat the perfect supercell is slightly unstable: relaxed from small random shifts, its atoms end up to 0.43 Å from their sites, and its energy falls by 2.3 meV per atom, or 0.20 eV in all. The hops are those of the distorted supercell, with one of each kind standing for the rest.", "As the potential relaxes it, without DFT, the vacancy is lowest at Ag1. It is 0.20 eV higher at Ag2.", "The path passes a resting place that DFT didn't calculate, and that the potential, on a structure that it alone relaxed, puts within 0.23 eV of the lowest form. If DFT had it lower than that form, the barrier would be higher by the difference.", "The supercell's net moment is 0.0 μB with the vacancy at rest, and 0.0 at the saddle. Each was started from one pattern of spins, and other states of the spins or orbitals, which weren't searched, could shift the barrier.", "On the potential's vacancy and saddle, r²SCAN+U found forces of 0.10 eV/Å (rms). Relaxing them in r²SCAN+U moved atoms by up to 0.10 Å. That took 1 step for the vacancy and 1 step for the saddle.", "Of 6 candidate hops, the potential has a finished band for 5. With no correction for the cell's size, it has the limiting hop's top at 0.32 eV. The lowest hops that this calculation left to the potential are one from Ag1 to Ag1, of 3.60 Å along a, with its top at 0.17 eV; one from Ag1 to Ag1, of 3.83 Å along a, at 0.17 eV. Those with no finished band include one from Ag2 to Ag2, of 5.39 Å, whose roughly relaxed middle lies at 1.57 eV.", "The easiest path, which crosses the crystal along a, takes 0.09 eV, by a calculation that rests partly on structures which only the potential relaxed.", "To the potential this lattice is squeezed, with a mean pressure of 3.4 GPa, which can shift its own values. PET-OMat learned the oxides and fluorides of Ni with a Hubbard U. PET-OMat takes no spins as input, and learned mostly from parallel ones.", "In the supercell the potential has 0.17 eV for the saddle that limits its own easiest path, and on the same structures, with no atom moved, a second potential, MACE-MPA-0, has 0.25 eV."]}, "run_times": {"this_property": ["The learned potential PET-OMat, relaxations and nudged elastic bands for a vacancy's hops, then single points of the smaller cell in MACE-MPA-0 (87 atoms, at least 5 paths, minima and saddles relaxed again with 175 atoms): 11 min on 16 vCPUs (AMD EPYC).", "The learned potential PET-OMat, finite-difference Hessian to precondition DFT's steps, 3 runs (87 atoms): 68 to 74 s each on 4 vCPUs (AMD EPYC), summing to 3.6 min.", "r²SCAN+U single point, 6 runs (87 atoms, 1 k-point, spin-polarised, charged cell): 22 to 29 s each on 16 vCPUs (AMD EPYC), summing to 2.7 min.", "Together these used 4.0 vCPU-hours."]}}